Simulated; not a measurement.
{"material": "amorphous Si₀.₆Ca₀.₄O₁.₁₆N₀.₂₉ on SiGe", "family": "amorphous insulators on silicon, germanium and other cubic channels", "design": {"channel": "SiGe", "host": "Si", "guest": "Ca", "share": 0.4, "nitrogen": 0.2}, "what": "one periodic stack of amorphous Si₀.₆Ca₀.₄O₁.₁₆N₀.₂₉ and SiGe(001), with two interfaces", "formula": "Ca22Ge44N18O77Si77", "method": "A stack is periodic, with two abrupt interfaces on SiGe(001), and has no native oxide, interlayer, hydrogen or fixed charge. The insulator has just enough extra anions to take the electrons of the faces' cut bonds. The channel is an unstrained, ordered cell of eight atoms, and not a random alloy. The insulator was melted and quenched between the faces by the learned potential PET-MAD, with every mass set to 25 u, under restraints that keep the channel whole, its back bonds free of anions, the anions apart and the film unpolarised. Then r²SCAN relaxed it for up to about eight steps at one k-point, with the channel's inner planes held, and lined up the two sides by the potentials at their atoms. The insulator's edges are medians over 6 cells of the glass alone, which PET-MAD quenched and r²SCAN relaxed. They are from PBE0 with 1/ε∞ of exact exchange, in one snapshot of PET-MAD's zero-point and 300 K vibrations. The channel's edges are HSE06's at r²SCAN's lattice, with the valence edge raised as spin–orbit coupling raises r²SCAN's. The code is our DFT code, but for the channel's lattice and spin–orbit shift and the glass's ε∞, which are VASP's.", "check_against_measurements": {"summary": "This method failed its check, against internal photoemission from one group on 12 channels and photoemission from seven groups on silicon. Between channels, a change in the insulator's conduction edge over the channel's valence edge was 0.68 eV off (root mean square), where 0.5 was allowed and predicting no change gives 0.70. A change of insulator was 0.69 eV off for electrons, against 0.64, and 0.87 for holes, against 0.92. Without silica, both were about twice as far off as predicting no change. Against internal photoemission, the conduction edges of insulators other than silica lay 0.5 eV too low on silicon, on average, and 0.5 eV too high on germanium. Barriers for holes were 0.7 eV too high on average, and Al₂O₃'s and HfO₂'s on silicon 0.9 to 2.3 eV too high. Nine of the alloy channels weren't compared, SiGe among them. The channel's gap, which the barrier for electrons subtracts, is unchecked, as are the density, the permittivity and the bonds.", "properties": {}}, "caveats": ["The potential feels no long-range field, and it sets where the ions near the interface end up, and so the interface's dipole. Melting eight pairs again in r²SCAN moved their mean barriers by up to 0.7 eV, and the standard errors leave that out.", "A stack has a gap if r²SCAN gives it over 0.3 eV at its one k-point. The others are averaged in, and the mean is unsound if they are the majority.", "By our own rule, a cell is partly crystallised if its cations' strongest Bragg peak is over half a perfect crystal's. Glassy ones have 0.15 to 0.4 of it, and some lie between.", "The hybrid's gaps of these glasses can miss those of real films by about 2 eV either way. Silica's is 9.9 eV against a measured 8.9 (Afanas'ev and Stesmans, 2000)."], "this_stack": {"electron_barrier_ev": null, "hole_barrier_ev": null, "r2scan_gap_at_one_k_point_ev": 0.036}, "mean_of_all_stacks": {"electron_barrier_ev": null, "hole_barrier_ev": null, "percent_with_a_gap": 30.0}, "partly_crystallised": false, "strongest_bragg_peak_of_the_cations": 0.127, "mean_atom_of_the_channel_faces": {"bonds_to_insulator_anions": 1.875, "bonds_to_insulator_cations": 0.125, "bonds_along_the_face": 0.0, "share_with_under_four_bonds": 0.062}, "largest_force_left_ev_angstrom": 0.106, "quench_ps": 13.8, "structure_from_learned_potential": {"lattice_angstrom": [[11.106, 0.0, 0.0], [0.0, 11.106, 0.0], [0.0, 0.0, 34.314]], "sites_fractional": [["Si", 0.0354, 0.0411, 0.4073], ["Ge", 0.2619, 0.227, 0.3964], ["Si", 0.035, 0.5058, 0.4056], ["Ge", 0.2295, 0.741, 0.4005], ["Si", 0.5517, 0.0193, 0.4094], ["Ge", 0.7517, 0.2541, 0.4104], ["Si", 0.5128, 0.522, 0.4067], ["Ge", 0.7317, 0.7227, 0.4057], ["Si", 0.1352, 0.3738, 0.3628], ["Ge", 0.4009, 0.1046, 0.3623], ["Si", 0.1135, 0.8854, 0.3644], ["Ge", 0.387, 0.6333, 0.364], ["Si", 0.6164, 0.372, 0.3673], ["Ge", 0.8867, 0.1377, 0.3657], ["Si", 0.6317, 0.8739, 0.3654], ["Ge", 0.8824, 0.6105, 0.3672], ["Si", 0.0075, 0.2545, 0.3232], ["Ge", 0.2497, 0.9964, 0.3237], ["Si", 0.9989, 0.7481, 0.3254], ["Ge", 0.2541, 0.5066, 0.3239], ["Si", 0.5048, 0.2497, 0.3237], ["Ge", 0.7559, 0.0048, 0.3255], ["Si", 0.5074, 0.7571, 0.3236], ["Ge", 0.7442, 0.4956, 0.3257], ["Si", 0.1223, 0.125, 0.2832], ["Ge", 0.3778, 0.375, 0.2832], ["Si", 0.1223, 0.625, 0.2832], ["Ge", 0.3778, 0.875, 0.2832], ["Si", 0.6223, 0.125, 0.2832], ["Ge", 0.8778, 0.375, 0.2832], ["Si", 0.6223, 0.625, 0.2832], ["Ge", 0.8778, 0.875, 0.2832], ["Si", 0.0027, 0.0, 0.2427], ["Ge", 0.2472, 0.25, 0.2427], ["Si", 0.0027, 0.5, 0.2427], ["Ge", 0.2472, 0.75, 0.2427], ["Si", 0.5027, 0.0, 0.2427], ["Ge", 0.7472, 0.25, 0.2427], ["Si", 0.5027, 0.5, 0.2427], ["Ge", 0.7472, 0.75, 0.2427], ["Si", 0.1223, 0.375, 0.2023], ["Ge", 0.3778, 0.125, 0.2023], ["Si", 0.1223, 0.875, 0.2023], ["Ge", 0.3778, 0.625, 0.2023], ["Si", 0.6223, 0.375, 0.2023], ["Ge", 0.8778, 0.125, 0.2023], ["Si", 0.6223, 0.875, 0.2023], ["Ge", 0.8778, 0.625, 0.2023], ["Si", 0.0027, 0.25, 0.1618], ["Ge", 0.2472, 0.0, 0.1618], ["Si", 0.0027, 0.75, 0.1618], ["Ge", 0.2472, 0.5, 0.1618], ["Si", 0.5027, 0.25, 0.1618], ["Ge", 0.7472, 0.0, 0.1618], ["Si", 0.5027, 0.75, 0.1618], ["Ge", 0.7472, 0.5, 0.1618], ["Si", 0.1223, 0.125, 0.1214], ["Ge", 0.3778, 0.375, 0.1214], ["Si", 0.1223, 0.625, 0.1214], ["Ge", 0.3778, 0.875, 0.1214], ["Si", 0.6223, 0.125, 0.1214], ["Ge", 0.8778, 0.375, 0.1214], ["Si", 0.6223, 0.625, 0.1214], ["Ge", 0.8778, 0.875, 0.1214], ["Si", 0.999, 0.0046, 0.0784], ["Ge", 0.255, 0.2429, 0.0808], ["Si", 0.9984, 0.5031, 0.0812], ["Ge", 0.2424, 0.7567, 0.0801], ["Si", 0.4999, 0.9998, 0.0807], ["Ge", 0.7533, 0.2487, 0.0812], ["Si", 0.4955, 0.5049, 0.0824], ["Ge", 0.749, 0.75, 0.0798], ["Si", 0.1337, 0.3836, 0.0461], ["Ge", 0.3732, 0.1105, 0.0371], ["Si", 0.114, 0.8746, 0.0373], ["Ge", 0.3846, 0.6415, 0.0415], ["Si", 0.6144, 0.3719, 0.0471], ["Ge", 0.8957, 0.1498, 0.0357], ["Si", 0.6201, 0.8771, 0.0406], ["Ge", 0.8744, 0.6214, 0.0382], ["Si", 0.0626, 0.2691, 0.9948], ["Ge", 0.2176, 0.0151, 0.9928], ["Si", 0.0164, 0.7231, 0.9967], ["Ge", 0.236, 0.5272, 0.0051], ["Si", 0.5231, 0.2312, 0.0053], ["Ge", 0.7343, 0.0297, 0.0052], ["Si", 0.5216, 0.738, 0.9973], ["Ge", 0.717, 0.5041, 0.0038], ["Ca", 0.7617, 0.3053, 0.6028], ["Si", 0.1372, 0.6663, 0.7555], ["Si", 0.174, 0.8668, 0.5839], ["Ca", 0.5198, 0.8838, 0.7364], ["O", 0.4691, 0.7265, 0.7758], ["Si", 0.1731, 0.6165, 0.5484], ["Si", 0.1224, 0.4129, 0.7191], ["Si", 0.8506, 0.3344, 0.7094], ["Si", 0.1205, 0.6857, 0.4651], ["Ca", 0.9694, 0.4787, 0.6416], ["Si", 0.3205, 0.0691, 0.7939], ["O", 0.461, 0.2457, 0.8862], ["N", 0.1804, 0.7695, 0.5468], ["O", 0.7597, 0.5482, 0.89], ["O", 0.9479, 0.5388, 0.9294], ["O", 0.1544, 0.1232, 0.4165], ["O", 0.6183, 0.6144, 0.4208], ["Si", 0.6948, 0.1122, 0.5501], ["Ca", 0.1089, 0.9199, 0.7628], ["O", 0.2314, 0.7824, 0.4538], ["O", 0.8269, 0.3498, 0.6632], ["Si", 0.2816, 0.1157, 0.5945], ["O", 0.9764, 0.3311, 0.5936], ["O", 0.148, 0.5305, 0.8976], ["N", 0.6917, 0.998, 0.744], ["N", 0.8222, 0.4727, 0.5649], ["Si", 0.7819, 0.611, 0.5512], ["Ca", 0.3108, 0.2644, 0.9351], ["O", 0.8553, 0.7133, 0.579], ["Si", 0.4349, 0.1049, 0.8758], ["Ca", 0.9643, 0.503, 0.853], ["Ca", 0.5939, 0.6134, 0.8141], ["Si", 0.8161, 0.0237, 0.6274], ["Si", 0.8626, 0.7681, 0.4882], ["Si", 0.43, 0.072, 0.6724], ["O", 0.113, 0.9549, 0.8297], ["N", 0.5534, 0.1261, 0.6911], ["Si", 0.2883, 0.1935, 0.7382], ["N", 0.1964, 0.113, 0.7681], ["O", 0.5378, 0.6245, 0.9039], ["O", 0.8379, 0.8776, 0.5165], ["Ca", 0.4873, 0.8502, 0.8946], ["O", 0.0579, 0.5482, 0.5722], ["O", 0.8914, 0.915, 0.8968], ["Ca", 0.6851, 0.8508, 0.5724], ["Si", 0.8412, 0.8577, 0.9365], ["O", 0.0001, 0.7624, 0.4715], ["O", 0.2588, 0.4624, 0.9574], ["O", 0.761, 0.2226, 0.7262], ["O", 0.8337, 0.6373, 0.5068], ["O", 0.4725, 0.3033, 0.9686], ["O", 0.8324, 0.8599, 0.7951], ["O", 0.2456, 0.3303, 0.7298], ["Ca", 0.4459, 0.6861, 0.5552], ["O", 0.294, 0.5658, 0.5666], ["N", 0.7104, 0.0604, 0.595], ["O", 0.9552, 0.7998, 0.9608], ["Si", 0.8197, 0.9934, 0.7709], ["O", 0.4554, 0.7856, 0.96], ["O", 0.5027, 0.823, 0.6049], ["N", 0.7878, 0.6154, 0.7916], ["O", 0.5897, 0.2162, 0.5504], ["O", 0.0053, 0.7261, 0.7667], ["O", 0.3795, 0.7599, 0.8473], ["Si", 0.1614, 0.0698, 0.8536], ["Ca", 0.6351, 0.2143, 0.7839], ["O", 0.5549, 0.0335, 0.8604], ["Si", 0.2619, 0.9605, 0.9268], ["O", 0.0482, 0.8461, 0.6084], ["O", 0.9601, 0.6756, 0.6485], ["O", 0.783, 0.9733, 0.9592], ["O", 0.2159, 0.37, 0.469], ["N", 0.7398, 0.4221, 0.9605], ["Ca", 0.9898, 0.2066, 0.7862], ["O", 0.6642, 0.7597, 0.8608], ["O", 0.6377, 0.0073, 0.5185], ["O", 0.2475, 0.8205, 0.9157], ["O", 0.051, 0.3589, 0.9559], ["O", 0.6144, 0.6271, 0.9937], ["O", 0.7997, 0.0916, 0.8069], ["Si", 0.358, 0.7763, 0.8017], ["O", 0.9786, 0.0033, 0.4471], ["O", 0.1494, 0.0296, 0.9014], ["O", 0.853, 0.3336, 0.8992], ["O", 0.7757, 0.7945, 0.4493], ["O", 0.4466, 0.86, 0.5162], ["O", 0.6576, 0.4138, 0.7949], ["Ca", 0.1641, 0.6834, 0.6589], ["O", 0.8237, 0.8744, 0.6283], ["N", 0.4393, 0.3463, 0.5055], ["O", 0.9465, 0.0246, 0.7509], ["O", 0.3097, 0.1253, 0.6964], ["Ca", 0.6236, 0.2839, 0.9234], ["N", 0.1251, 0.6223, 0.4187], ["O", 0.8202, 0.1558, 0.5312], ["O", 0.4205, 0.4847, 0.441], ["O", 0.9599, 0.7015, 0.8399], ["Si", 0.6927, 0.0987, 0.7059], ["N", 0.3136, 0.0939, 0.8426], ["Si", 0.7902, 0.4666, 0.7812], ["O", 0.0748, 0.1869, 0.8526], ["O", 0.127, 0.5206, 0.7538], ["O", 0.0021, 0.4433, 0.4475], ["Ca", 0.0577, 0.1684, 0.6646], ["O", 0.5116, 0.9595, 0.4506], ["O", 0.6598, 0.1113, 0.4211], ["Si", 0.8913, 0.7199, 0.7984], ["Si", 0.9676, 0.4341, 0.5601], ["Ca", 0.7435, 0.9452, 0.8505], ["Ca", 0.0719, 0.8174, 0.8765], ["O", 0.6309, 0.144, 0.9865], ["Ca", 0.809, 0.0358, 0.4765], ["Si", 0.3656, 0.3654, 0.4656], ["O", 0.8983, 0.3904, 0.8027], ["Si", 0.4046, 0.8957, 0.6286], ["Si", 0.8269, 0.4577, 0.9231], ["N", 0.1113, 0.6122, 0.9797], ["N", 0.3872, 0.0365, 0.9176], ["Si", 0.6743, 0.6675, 0.8975], ["Si", 0.9236, 0.772, 0.6162], ["O", 0.7381, 0.7538, 0.9317], ["N", 0.1404, 0.5788, 0.4995], ["O", 0.425, 0.0953, 0.5064], ["N", 0.1394, 0.1543, 0.9763], ["O", 0.7885, 0.0629, 0.6721], ["Ca", 0.9844, 0.1799, 0.9103], ["O", 0.136, 0.4861, 0.6787], ["O", 0.4308, 0.9127, 0.6771], ["Si", 0.5068, 0.977, 0.4986], ["O", 0.2263, 0.7145, 0.7912], ["N", 0.2055, 0.0072, 0.5675], ["O", 0.0279, 0.3713, 0.5203], ["O", 0.8032, 0.4503, 0.7336], ["Si", 0.0982, 0.4386, 0.4847], ["O", 0.355, 0.9241, 0.7847], ["O", 0.1788, 0.7446, 0.7188], ["O", 0.1795, 0.1901, 0.6169], ["O", 0.9439, 0.0857, 0.6191], ["Si", 0.4507, 0.2251, 0.5317], ["Ca", 0.3342, 0.6308, 0.9143], ["Si", 0.0926, 0.5052, 0.9407], ["N", 0.0033, 0.3134, 0.7182], ["Ca", 0.2509, 0.9219, 0.5055], ["O", 0.2716, 0.8296, 0.6213], ["O", 0.3725, 0.2589, 0.4319], ["N", 0.3871, 0.0498, 0.6247], ["Ca", 0.027, 0.1553, 0.5654], ["O", 0.3538, 0.2105, 0.5666], ["O", 0.645, 0.6545, 0.5549], ["O", 0.4129, 0.1622, 0.7682]]}, "structure_after_r2scan": {"lattice_angstrom": [[11.106, 0.0, 0.0], [0.0, 11.106, 0.0], [0.0, 0.0, 34.314]], "sites_fractional": [["Si", 0.0249, 0.0426, 0.409], ["Ge", 0.2539, 0.2244, 0.3966], ["Si", 0.0282, 0.5057, 0.4027], ["Ge", 0.2243, 0.7392, 0.4008], ["Si", 0.5419, 0.018, 0.409], ["Ge", 0.743, 0.2523, 0.4159], ["Si", 0.5113, 0.5165, 0.4079], ["Ge", 0.726, 0.7215, 0.4062], ["Si", 0.1323, 0.372, 0.3619], ["Ge", 0.3955, 0.105, 0.3619], ["Si", 0.1098, 0.8865, 0.3646], ["Ge", 0.3834, 0.6301, 0.3646], ["Si", 0.6184, 0.368, 0.3672], ["Ge", 0.8775, 0.1418, 0.3657], ["Si", 0.6276, 0.8728, 0.3658], ["Ge", 0.8756, 0.6127, 0.3662], ["Si", 0.0045, 0.2516, 0.3233], ["Ge", 0.2465, 0.9954, 0.3237], ["Si", 0.9969, 0.7483, 0.3257], ["Ge", 0.2524, 0.5045, 0.3239], ["Si", 0.5032, 0.2491, 0.3241], ["Ge", 0.7538, 0.0037, 0.3261], ["Si", 0.5048, 0.7547, 0.3241], ["Ge", 0.7411, 0.4939, 0.3253], ["Si", 0.1223, 0.125, 0.2832], ["Ge", 0.3778, 0.375, 0.2832], ["Si", 0.1223, 0.625, 0.2832], ["Ge", 0.3778, 0.875, 0.2832], ["Si", 0.6223, 0.125, 0.2832], ["Ge", 0.8778, 0.375, 0.2832], ["Si", 0.6223, 0.625, 0.2832], ["Ge", 0.8778, 0.875, 0.2832], ["Si", 0.0027, 0.0, 0.2427], ["Ge", 0.2472, 0.25, 0.2427], ["Si", 0.0027, 0.5, 0.2427], ["Ge", 0.2472, 0.75, 0.2427], ["Si", 0.5027, 0.0, 0.2427], ["Ge", 0.7472, 0.25, 0.2427], ["Si", 0.5027, 0.5, 0.2427], ["Ge", 0.7472, 0.75, 0.2427], ["Si", 0.1223, 0.375, 0.2023], ["Ge", 0.3778, 0.125, 0.2023], ["Si", 0.1223, 0.875, 0.2023], ["Ge", 0.3778, 0.625, 0.2023], ["Si", 0.6223, 0.375, 0.2023], ["Ge", 0.8778, 0.125, 0.2023], ["Si", 0.6223, 0.875, 0.2023], ["Ge", 0.8778, 0.625, 0.2023], ["Si", 0.0027, 0.25, 0.1618], ["Ge", 0.2472, 0.0, 0.1618], ["Si", 0.0027, 0.75, 0.1618], ["Ge", 0.2472, 0.5, 0.1618], ["Si", 0.5027, 0.25, 0.1618], ["Ge", 0.7472, 0.0, 0.1618], ["Si", 0.5027, 0.75, 0.1618], ["Ge", 0.7472, 0.5, 0.1618], ["Si", 0.1223, 0.125, 0.1214], ["Ge", 0.3778, 0.375, 0.1214], ["Si", 0.1223, 0.625, 0.1214], ["Ge", 0.3778, 0.875, 0.1214], ["Si", 0.6223, 0.125, 0.1214], ["Ge", 0.8778, 0.375, 0.1214], ["Si", 0.6223, 0.625, 0.1214], ["Ge", 0.8778, 0.875, 0.1214], ["Si", 0.9981, 0.0037, 0.0782], ["Ge", 0.2524, 0.2447, 0.0808], ["Si", 0.9979, 0.5036, 0.0808], ["Ge", 0.2421, 0.7548, 0.0796], ["Si", 0.4981, 0.0005, 0.0815], ["Ge", 0.7515, 0.2502, 0.0812], ["Si", 0.493, 0.5064, 0.0821], ["Ge", 0.75, 0.7492, 0.0805], ["Si", 0.1302, 0.3818, 0.0448], ["Ge", 0.368, 0.1088, 0.0381], ["Si", 0.1101, 0.8696, 0.0374], ["Ge", 0.3804, 0.6385, 0.039], ["Si", 0.6097, 0.3702, 0.0473], ["Ge", 0.8915, 0.1475, 0.0353], ["Si", 0.6201, 0.8766, 0.0433], ["Ge", 0.8706, 0.6195, 0.0376], ["Si", 0.0562, 0.2628, 0.9947], ["Ge", 0.2141, 0.0099, 0.9937], ["Si", 0.0108, 0.7202, 0.9948], ["Ge", 0.2291, 0.5237, 0.0021], ["Si", 0.5168, 0.2287, 0.0056], ["Ge", 0.7292, 0.0269, 0.0067], ["Si", 0.5252, 0.7438, 0.9988], ["Ge", 0.7106, 0.502, 0.0037], ["Ca", 0.7732, 0.2808, 0.5985], ["Si", 0.1352, 0.6455, 0.7566], ["Si", 0.1625, 0.8476, 0.5851], ["Ca", 0.5124, 0.8716, 0.7363], ["O", 0.4694, 0.7142, 0.7768], ["Si", 0.1645, 0.6005, 0.5452], ["Si", 0.123, 0.3921, 0.7187], ["Si", 0.8507, 0.3188, 0.7084], ["Si", 0.1095, 0.6829, 0.4637], ["Ca", 0.9813, 0.451, 0.6393], ["Si", 0.3139, 0.0515, 0.7945], ["O", 0.4538, 0.237, 0.8856], ["N", 0.1698, 0.7526, 0.5471], ["O", 0.742, 0.5366, 0.8904], ["O", 0.936, 0.5255, 0.9276], ["O", 0.1448, 0.1233, 0.4168], ["O", 0.6147, 0.6114, 0.4211], ["Si", 0.6597, 0.0941, 0.5541], ["Ca", 0.1046, 0.9001, 0.7644], ["O", 0.2237, 0.7772, 0.4536], ["O", 0.8343, 0.3265, 0.6613], ["Si", 0.2619, 0.0945, 0.598], ["O", 0.9776, 0.3138, 0.5884], ["O", 0.1325, 0.519, 0.8949], ["N", 0.6868, 0.9829, 0.7436], ["N", 0.8181, 0.4541, 0.5593], ["Si", 0.7772, 0.5936, 0.5478], ["Ca", 0.3043, 0.2533, 0.9343], ["O", 0.8452, 0.6933, 0.578], ["Si", 0.4272, 0.0959, 0.8757], ["Ca", 0.9477, 0.495, 0.8521], ["Ca", 0.5958, 0.5957, 0.813], ["Si", 0.7951, 0.0019, 0.6264], ["Si", 0.8568, 0.7662, 0.4881], ["Si", 0.4278, 0.0506, 0.671], ["O", 0.1059, 0.9389, 0.8309], ["N", 0.5535, 0.1053, 0.6884], ["Si", 0.2855, 0.1714, 0.7377], ["N", 0.1919, 0.0934, 0.7675], ["O", 0.525, 0.6267, 0.9089], ["O", 0.8312, 0.873, 0.5175], ["Ca", 0.4786, 0.8426, 0.8972], ["O", 0.0547, 0.5294, 0.5695], ["O", 0.8789, 0.9187, 0.897], ["Ca", 0.6749, 0.8285, 0.572], ["Si", 0.8315, 0.8554, 0.9363], ["O", 0.9937, 0.7667, 0.4701], ["O", 0.244, 0.4546, 0.9544], ["O", 0.7595, 0.2065, 0.7243], ["O", 0.8327, 0.632, 0.5045], ["O", 0.4638, 0.2969, 0.9685], ["O", 0.8264, 0.8419, 0.7937], ["O", 0.2455, 0.3092, 0.7291], ["Ca", 0.4415, 0.6682, 0.5494], ["O", 0.2904, 0.5471, 0.5581], ["N", 0.6786, 0.0302, 0.5973], ["O", 0.9501, 0.7958, 0.9585], ["Si", 0.8165, 0.9754, 0.7697], ["O", 0.4717, 0.8149, 0.9637], ["O", 0.4865, 0.8012, 0.6004], ["N", 0.7936, 0.5924, 0.7941], ["O", 0.5504, 0.1917, 0.5551], ["O", 0.0044, 0.7057, 0.7686], ["O", 0.3741, 0.7385, 0.8482], ["Si", 0.1542, 0.0547, 0.8545], ["Ca", 0.6322, 0.1967, 0.7833], ["O", 0.5471, 0.0236, 0.8603], ["Si", 0.2567, 0.9514, 0.9281], ["O", 0.0341, 0.8303, 0.6079], ["O", 0.9545, 0.6507, 0.6465], ["O", 0.7757, 0.9674, 0.961], ["O", 0.2081, 0.3711, 0.4624], ["N", 0.7279, 0.4156, 0.9613], ["Ca", 0.9866, 0.1883, 0.7866], ["O", 0.6532, 0.7445, 0.8598], ["O", 0.6154, 0.9945, 0.5186], ["O", 0.2481, 0.8101, 0.9166], ["O", 0.0398, 0.3488, 0.9554], ["O", 0.6161, 0.6314, 0.9944], ["O", 0.7982, 0.0741, 0.8056], ["Si", 0.3555, 0.7583, 0.8025], ["O", 0.9609, 0.0119, 0.4483], ["O", 0.1405, 0.0144, 0.9022], ["O", 0.8329, 0.3188, 0.9], ["O", 0.7676, 0.7945, 0.4497], ["O", 0.4282, 0.8427, 0.5118], ["O", 0.6554, 0.3964, 0.7927], ["Ca", 0.1571, 0.667, 0.6612], ["O", 0.8128, 0.853, 0.6278], ["N", 0.4139, 0.3275, 0.5074], ["O", 0.9425, 0.0048, 0.7484], ["O", 0.3129, 0.101, 0.697], ["Ca", 0.6165, 0.2698, 0.924], ["N", 0.1147, 0.6236, 0.4164], ["O", 0.7834, 0.1509, 0.5372], ["O", 0.4249, 0.4728, 0.4429], ["O", 0.9518, 0.6964, 0.8422], ["Si", 0.6913, 0.081, 0.7053], ["N", 0.3052, 0.0799, 0.8429], ["Si", 0.7898, 0.4464, 0.7804], ["O", 0.0662, 0.1706, 0.8528], ["O", 0.1261, 0.5, 0.7535], ["O", 0.9916, 0.4383, 0.4433], ["Ca", 0.0163, 0.1285, 0.6689], ["O", 0.4939, 0.9616, 0.4496], ["O", 0.6503, 0.1085, 0.4213], ["Si", 0.8893, 0.7053, 0.7996], ["Si", 0.9635, 0.4179, 0.5558], ["Ca", 0.7329, 0.9305, 0.8491], ["Ca", 0.0587, 0.8109, 0.8803], ["O", 0.6248, 0.1401, 0.9879], ["Ca", 0.7927, 0.0362, 0.4814], ["Si", 0.3569, 0.3559, 0.4651], ["O", 0.8949, 0.3679, 0.8021], ["Si", 0.3959, 0.8761, 0.6267], ["Si", 0.8131, 0.4462, 0.9229], ["N", 0.0999, 0.6049, 0.9779], ["N", 0.3779, 0.0327, 0.9179], ["Si", 0.662, 0.6598, 0.8983], ["Si", 0.9133, 0.7497, 0.6157], ["O", 0.733, 0.7488, 0.9304], ["N", 0.1251, 0.5716, 0.4963], ["O", 0.3957, 0.0767, 0.5088], ["N", 0.1351, 0.1475, 0.9774], ["O", 0.7896, 0.0397, 0.6725], ["Ca", 0.968, 0.1631, 0.909], ["O", 0.139, 0.4689, 0.6788], ["O", 0.4306, 0.8912, 0.6744], ["Si", 0.4858, 0.9655, 0.4979], ["O", 0.2269, 0.6917, 0.7916], ["N", 0.1927, 0.9874, 0.5688], ["O", 0.0232, 0.3585, 0.5152], ["O", 0.8026, 0.4349, 0.7323], ["Si", 0.0881, 0.4319, 0.4803], ["O", 0.3469, 0.9053, 0.7865], ["O", 0.1733, 0.7274, 0.7201], ["O", 0.1561, 0.1512, 0.6241], ["O", 0.9122, 0.0776, 0.6143], ["Si", 0.4165, 0.2069, 0.5349], ["Ca", 0.3182, 0.6167, 0.9026], ["Si", 0.0825, 0.4942, 0.939], ["N", 0.0022, 0.295, 0.7178], ["Ca", 0.2343, 0.9123, 0.5066], ["O", 0.2598, 0.8119, 0.6221], ["O", 0.3685, 0.2498, 0.4316], ["N", 0.3799, 0.0311, 0.6233], ["Ca", 0.0235, 0.1324, 0.5667], ["O", 0.313, 0.1992, 0.5682], ["O", 0.6394, 0.637, 0.5498], ["O", 0.4095, 0.141, 0.7685]]}, "definitions": "The barrier for holes is the channel's valence edge less the insulator's, and that for electrons is the insulator's conduction edge less the channel's. By our own rule, the glass's valence edge passes over one filled level for every 20 anions, which in oxides usually puts it 0.2 to 0.7 eV under the highest, and with nitrogen can put it further. Its conduction edge passes over up to as many empty levels that are spread over fewer than ten atoms.", "notes_on_the_results": {"why_null": "Most of this design's stacks have no gap, so charge can cross their interfaces and pin the line-up. The mean barriers are left null, as are those of each stack with no gap."}, "run_times": ["r²SCAN and HSE06 on the channel's crystal in our DFT code (8 atoms): 40 s on 16 vCPUs (AMD EPYC).", "melt, quench and vibrations of the glass with PET-MAD, 6 runs (118 atoms): 1,782 to 1,885 s each on 4 vCPUs (AMD EPYC).", "r²SCAN relaxation of the glass in our DFT code, 6 runs (118 atoms): 143 to 249 s each on 16 vCPUs (AMD EPYC, Intel Xeon).", "levels of the glass in our DFT code, once with HSE06 and twice with dielectric-dependent PBE0, 6 runs (118 atoms): 214 to 504 s each on 16 vCPUs (AMD EPYC, Intel Xeon).", "melt and quench of the insulator on the channel with PET-MAD, 10 runs (238 atoms): 566 to 3,839 s each on 16 vCPUs (AMD EPYC, Intel Xeon).", "r²SCAN relaxation of the stack in our DFT code, 10 runs (238 atoms): 177 to 350 s each on 16 vCPUs (AMD EPYC, Intel Xeon)."]}